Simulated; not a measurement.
{"formula": "Y4AuC2Sb", "space_group": "P-6m2", "property": "Mössbauer parameters", "of": {"nucleus": "197Au"}, "method": {"name": "r²SCAN", "program": "dft", "known_error": "Those of linear gold(I) were 11 to 38% too small, and those of square-planar gold(III) up to 1.9 mm/s off, most of all where the measured one is near zero."}, "notes": ["Spin–orbit coupling is left out, which can move the gradients at and beside Au and Sb. In our tests it moved some heavy elements' by next to nothing, and Bi's in Bi₂Se₃ by over half.", "The line was fitted to shifts from −1.47 to +2.45 mm/s, so one outside that range may be further off."], "values": {"sites": {"Au": {"isomer_shift_mm_per_s": null, "quadrupole_splitting_mm_per_s": 3.22, "Vzz_1e21_V_per_m2": 30.4, "asymmetry": 0, "Vzz_axis": "along c"}}}, "structure": {"cell": {"a": 3.7, "c": 14.376}, "sites": [["Y", "2g", 0, 0, 0.3329], ["Y", "2h", "1/3", "2/3", 0.1478], ["Au", "1a", 0, 0, 0], ["C", "2i", "2/3", "1/3", 0.2402], ["Sb", "1d", "1/3", "2/3", 0.5]], "relaxed_in": "r²SCAN", "starting_structure": "a calculated one from the Open Quantum Materials Database"}, "ground_state": {"method": "r²SCAN", "program": "dft", "energy_above_hull_meV_per_atom": 111, "magnetic_order": "none"}, "notes_on_the_results": {"notes": ["The parameters are for atoms at rest. Velocities are for the γ ray of 77.3 keV. The splitting has the sign of eQVzz, for the ground level's tabulated quadrupole moment Q of +547 mb (Stone, IAEA, INDC(NDS)-0833, 2021).", "At Au the isomer shift comes out as +8.62 mm/s.", "By Löwdin's projections in the DFT code, Au's d orbitals hold 9.67 electrons, and dxy + dx²−y² − (dxz + dyz)/2 − dz² is +0.04, with z along the axis of Vzz. These counts move charge from anions to cations, so they compare only between sites with like neighbours, and to about 0.03 electron. A positive imbalance makes Vzz more positive, but uneven p orbitals, which aren't counted, often outweigh it.", "The isomer shift is against a source in Pt, from the density at the nucleus by a straight line that is fitted to the measured shifts of 12 sites. It misses those by nearly a fifth of their range, so the shift isn't given as a value."]}, "run_times": {"this_property": ["r²SCAN single point with electric field gradients (8 atoms, 2,904 k-points): 4.3 min on 4 vCPUs (Intel Xeon).", "r²SCAN single point with electric field gradients on a coarser k-mesh as a check (8 atoms, 1,445 k-points): 34 s on 4 vCPUs (Intel Xeon).", "r²SCAN single point (8 atoms, 676 k-points): 20 s on 4 vCPUs (Intel Xeon).", "Together these used 21 vCPU-minutes."]}}